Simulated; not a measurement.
{"material": "amorphous SiO₂/largely crystalline HfO₂ with an oxide layer of Zr", "family": "dipole layers between amorphous silica and largely crystalline hafnia", "design": {"dopant": "Zr", "codopant": null, "share": 50}, "added_cations_1e14_per_cm2": {"Zr": 7.26}, "method": "Learned potentials made this structure. NEP89 quenched the two films, and PET-MAD relaxed them, and then, with every mass set to 25 u, melted the middle of the stack at 5000 K, held it at 3200 K for 4.5 ps, cooled it to 1400 K in 9 ps and then to 100 K, and relaxed it. r²SCAN at 500 eV (PAW, Γ point, dipole correction) then relaxed it for up to 12 steps, towards 0.12 eV/Å. Atoms tagged 0 stayed where the potentials put them, and those tagged 2 moved as one body. The undoped stacks' and crystalline oxides' values were calculated beforehand in the DFT code, with the same PAW files. A threshold shift is the vacuum step of a blank, which is the same stack with a layer of HfO₂, less this stack's.", "check_against_measurements": "This method missed its check: for six elements, differences between mean shifts were 0.32 V off, where 0.25 was allowed and predicting no change gives 0.44. That supports a large change's direction, and not its size. The other quantities are unchecked. No measured shift was compared for Zr.", "limits": "There is no silicon channel, gate metal or fixed charge, and the layer was put at the interface by hand. The potentials have no explicit long-range electrostatics. PET-MAD's energies favour large dipoles more than r²SCAN's do, so it probably exaggerates differences between layers. The slab's free faces can set its gap. The melt's height is fixed by an assumed volume for each oxide, which the added thickness mostly repeats.", "note": "This is one small glass. Its step scatters from glass to glass by 0.6 to 1.2 V, depending on the layer, so only the mean of many is a prediction. A state's shares are as the DFT code divides it among the atoms, and another division would give other shares.", "zero_of_the_shifts": "The blank only adds HfO₂ to HfO₂, which should shift nothing, yet its vacuum step lies 0.26 ± 0.05 V from that of the stack with no layer, for an unknown cause. So the zero of these shifts is unsure by about that much, and those from the blank were mostly more negative than the measured ones. This layer's mean shift is negative from the blank and positive from the stack with no layer, so the calculation doesn't show which way it moves a threshold.", "threshold_shift_of_all_cells_V": {"mean": -0.075, "standard_error": 0.065, "cells": 125, "mean_from_the_stack_with_no_layer": 0.199}, "r2SCAN": {"vacuum_step_hafnia_less_silica_eV": -1.248, "slab_gap_eV": 4.331, "highest_filled_state_shares": {"O": 0.95, "Si": 0.01, "Hf": 0.01, "Zr": 0.03}, "lowest_empty_state_shares": {"O": 0.36, "Si": 0.01, "Hf": 0.05, "Zr": 0.59}, "threshold_shift_V": 0.514, "largest_force_left_eV_per_angstrom": 0.761, "dopants": {"Zr": {"effective_coordination_number": 5.0, "oxygen_bond_angstrom": 2.049, "share_of_its_oxygens_on_Si": 0.33, "share_of_its_oxygens_on_Hf": 0.44}}, "Si_O_Si_bridges": 44, "oxygens_on_one_Si": 8, "O_O_bonds": 0}, "structure_from_the_learned_potentials": {"cell_angstrom": [10.5, 10.5, 29.0], "elements": "O O Si O O O O O O O Si O O O Si Si O O Si Si O O Si Si O O Si O Si Si O Si Si Si Si Si O Si Si O Si O Si O O O O O Si O O O O O O Si O O O O O O O Si O O Si O O O O O O Hf Hf Hf O O O Hf O O O O O Hf O O O Hf Hf Hf O O O Hf O O O O O Hf O O O O O O O Hf O O O O Hf O Hf O O Hf Hf O O O Hf O O O O O Hf O Hf Hf Hf Hf O Hf O O O Hf O Hf Zr O O O O Zr O O O O Zr O O O O Zr Zr O O O O Zr Zr Zr", "tags": "101000101101001011110110100000111000111111111010111100001000001000010111221122212111221111121222212112122121221211111212211122222221111211122221111111111111111111111111", "positions_angstrom": [[8.53, 0.106, 12.012], [10.096, 2.97, 6.026], [1.04, 10.027, 11.139], [10.276, 7.886, 8.149], [8.275, 9.634, 7.506], [0.673, 5.413, 7.267], [8.484, 5.013, 10.225], [6.567, 9.819, 5.361], [1.201, 6.294, 9.707], [9.435, 2.052, 13.601], [7.968, 6.648, 6.375], [5.757, 6.423, 12.711], [10.433, 0.871, 7.57], [6.603, 4.826, 8.367], [6.35, 7.57, 11.706], [10.237, 1.318, 6.016], [4.881, 3.9, 13.198], [3.603, 3.725, 16.501], [4.625, 0.137, 14.833], [1.602, 4.991, 10.578], [8.426, 7.992, 5.519], [3.718, 2.277, 11.322], [6.118, 4.798, 12.63], [3.906, 7.888, 7.925], [3.126, 7.533, 12.112], [9.047, 0.356, 5.391], [1.273, 0.52, 8.401], [5.052, 3.951, 6.545], [8.095, 9.594, 5.893], [8.754, 8.41, 8.457], [6.144, 4.404, 11.037], [3.722, 8.626, 11.092], [3.236, 2.64, 9.779], [2.573, 0.771, 5.861], [4.541, 2.48, 6.996], [5.128, 10.182, 6.026], [2.645, 9.86, 11.334], [9.473, 1.435, 12.087], [8.866, 9.094, 11.536], [8.539, 8.869, 9.964], [6.92, 5.284, 9.903], [5.298, 8.804, 11.569], [3.966, 2.574, 12.918], [2.821, 4.21, 9.832], [1.841, 5.234, 12.138], [2.347, 10.496, 7.297], [4.676, 1.363, 13.746], [4.578, 6.407, 7.776], [9.434, 3.718, 10.041], [0.374, 3.949, 10.673], [6.557, 6.832, 10.265], [8.928, 2.415, 10.885], [7.896, 7.128, 7.944], [5.435, 1.147, 6.708], [3.135, 2.264, 6.2], [9.962, 4.317, 6.988], [7.798, 8.105, 12.286], [4.354, 2.448, 8.602], [2.32, 7.533, 7.686], [6.473, 6.124, 6.018], [8.878, 5.3, 6.265], [1.109, 0.936, 5.181], [3.901, 8.387, 9.482], [0.96, 6.769, 8.161], [9.624, 3.639, 8.435], [4.681, 8.892, 6.911], [5.628, 5.337, 7.168], [1.97, 1.743, 9.253], [3.78, 10.468, 5.102], [10.489, 8.894, 11.729], [8.276, 7.29, 16.335], [0.82, 9.972, 9.528], [5.742, 5.682, 21.888], [6.996, 2.18, 23.469], [8.573, 3.932, 18.548], [6.018, 2.189, 19.837], [8.465, 5.684, 22.074], [5.742, 2.18, 21.887], [5.704, 0.431, 23.844], [3.352, 7.49, 18.38], [5.703, 7.436, 23.843], [2.248, 5.671, 18.248], [9.404, 9.316, 14.975], [9.852, 7.492, 20.15], [0.45, 3.932, 23.835], [9.581, 7.432, 22.362], [1.846, 3.853, 19.963], [7.13, 7.444, 19.912], [7.101, 0.38, 20.026], [3.459, 0.412, 18.482], [8.527, 0.532, 18.564], [6.999, 9.178, 23.469], [7.416, 9.23, 18.065], [3.217, 2.183, 22.083], [5.745, 9.177, 21.885], [9.579, 3.932, 22.361], [0.45, 0.431, 23.836], [7.126, 3.954, 20.079], [8.466, 9.181, 22.075], [7.411, 2.217, 18.352], [3.786, 7.405, 16.307], [4.329, 7.435, 22.373], [9.957, 9.121, 18.007], [8.146, 7.43, 23.892], [2.891, 3.932, 23.895], [4.584, 7.391, 20.143], [5.703, 3.934, 23.844], [4.598, 3.997, 20.235], [8.144, 3.932, 23.887], [1.741, 9.181, 23.469], [9.846, 3.879, 20.188], [0.449, 7.432, 23.836], [4.624, 9.217, 18.296], [9.927, 2.179, 18.154], [6.012, 5.672, 19.776], [2.136, 2.151, 17.998], [0.738, 2.15, 19.707], [0.492, 5.676, 21.879], [8.504, 0.636, 16.498], [1.743, 5.68, 23.468], [6.998, 5.682, 23.469], [1.881, 7.515, 19.885], [4.581, 0.374, 20.246], [4.606, 2.148, 18.442], [9.58, 0.433, 22.363], [3.214, 9.184, 22.083], [2.89, 0.433, 23.898], [3.215, 5.684, 22.082], [0.489, 2.18, 21.881], [8.146, 0.431, 23.89], [4.33, 0.433, 22.374], [9.864, 0.406, 20.152], [8.568, 7.292, 18.434], [0.736, 9.167, 19.69], [5.982, 9.161, 19.78], [4.331, 3.934, 22.372], [2.894, 5.649, 14.623], [3.355, 3.89, 18.595], [4.719, 5.607, 18.153], [0.491, 9.177, 21.881], [8.462, 2.181, 22.075], [1.743, 2.182, 23.467], [2.889, 7.432, 23.896], [0.791, 5.699, 19.728], [3.009, 7.68, 14.128], [1.9, 0.404, 19.848], [6.213, 5.712, 15.411], [0.513, 0.937, 11.773], [0.829, 0.806, 15.806], [9.614, 2.128, 15.599], [2.573, 2.825, 13.776], [7.504, 4.61, 13.422], [3.774, 0.664, 16.175], [6.089, 10.066, 15.176], [4.455, 5.534, 16.048], [9.911, 5.679, 18.275], [8.584, 3.796, 16.302], [0.754, 3.389, 15.561], [3.768, 9.466, 14.179], [2.399, 2.235, 15.849], [1.271, 4.699, 13.945], [10.065, 5.567, 14.304], [1.315, 8.11, 14.904], [2.054, 9.191, 17.907], [7.406, 5.601, 18.238], [0.494, 9.362, 16.13], [8.227, 5.43, 15.151], [7.716, 9.275, 15.942]]}, "structure_after_r2SCAN": {"cell_angstrom": [10.5, 10.5, 29.0], "elements": "O O Si O O O O O O O Si O O O Si Si O O Si Si O O Si Si O O Si O Si Si O Si Si Si Si Si O Si Si O Si O Si O O O O O Si O O O O O O Si O O O O O O O Si O O Si O O O O O O Hf Hf Hf O O O Hf O O O O O Hf O O O Hf Hf Hf O O O Hf O O O O O Hf O O O O O O O Hf O O O O Hf O Hf O O Hf Hf O O O Hf O O O O O Hf O Hf Hf Hf Hf O Hf O O O Hf O Hf Zr O O O O Zr O O O O Zr O O O O Zr Zr O O O O Zr Zr Zr", "tags": "101000101101001011110110100000111000111111111010111100001000001000010111221122212111221111121222212112122121221211111212211122222221111211122221111111111111111111111111", "positions_angstrom": [[8.564, -0.006, 12.033], [10.096, 2.97, 6.026], [1.054, 9.832, 11.08], [10.276, 7.886, 8.149], [8.275, 9.634, 7.506], [0.673, 5.413, 7.267], [8.397, 4.856, 10.296], [6.567, 9.819, 5.361], [1.157, 6.241, 9.688], [9.634, 2.089, 13.354], [7.968, 6.648, 6.375], [5.677, 6.193, 12.668], [10.433, 0.871, 7.57], [6.603, 4.826, 8.367], [6.301, 7.41, 11.721], [10.237, 1.318, 6.016], [4.788, 3.503, 13.078], [3.611, 2.952, 16.011], [4.416, -0.624, 14.455], [1.571, 5.036, 10.664], [8.426, 7.992, 5.519], [3.826, 1.93, 11.12], [5.992, 4.523, 12.528], [3.906, 7.888, 7.925], [3.258, 7.129, 11.52], [9.047, 0.356, 5.391], [1.273, 0.52, 8.401], [5.052, 3.951, 6.545], [8.095, 9.594, 5.893], [8.754, 8.41, 8.457], [5.938, 4.27, 10.908], [3.787, 8.524, 10.978], [3.22, 2.586, 9.747], [2.573, 0.771, 5.861], [4.541, 2.48, 6.996], [5.128, 10.182, 6.026], [2.634, 9.636, 11.376], [9.535, 1.306, 11.934], [8.842, 8.96, 11.554], [8.497, 8.819, 9.974], [6.858, 5.171, 9.915], [5.319, 8.696, 11.577], [3.865, 2.185, 12.708], [2.796, 4.132, 10.062], [1.7, 5.432, 12.227], [2.347, 10.496, 7.297], [4.236, 0.884, 13.671], [4.578, 6.407, 7.776], [9.438, 3.654, 10.041], [0.316, 3.978, 10.836], [6.548, 6.721, 10.278], [9.004, 2.232, 10.698], [7.896, 7.128, 7.944], [5.435, 1.147, 6.708], [3.135, 2.264, 6.2], [9.962, 4.317, 6.988], [7.75, 7.972, 12.302], [4.354, 2.448, 8.602], [2.32, 7.533, 7.686], [6.473, 6.124, 6.018], [8.878, 5.3, 6.265], [1.109, 0.936, 5.181], [4.012, 8.568, 9.373], [0.96, 6.769, 8.161], [9.624, 3.639, 8.435], [4.681, 8.892, 6.911], [5.628, 5.337, 7.168], [1.903, 1.79, 9.208], [3.78, 10.468, 5.102], [10.474, 8.725, 11.651], [8.135, 6.735, 15.856], [0.906, 9.881, 9.467], [5.662, 4.987, 21.347], [6.916, 1.485, 22.929], [8.466, 3.285, 18.081], [5.936, 1.506, 19.312], [8.385, 4.989, 21.534], [5.662, 1.486, 21.347], [5.624, -0.264, 23.304], [3.252, 6.804, 17.853], [5.623, 6.742, 23.303], [2.153, 4.946, 17.709], [9.364, 8.725, 14.493], [9.756, 6.831, 19.624], [0.37, 3.238, 23.295], [9.501, 6.738, 21.822], [1.768, 3.155, 19.456], [7.041, 6.779, 19.381], [7.02, -0.305, 19.52], [3.352, -0.285, 17.978], [8.426, -0.162, 18.057], [6.918, 8.484, 22.929], [7.303, 8.602, 17.531], [3.137, 1.488, 21.543], [5.665, 8.483, 21.345], [9.499, 3.238, 21.821], [0.37, -0.263, 23.296], [7.031, 3.308, 19.564], [8.386, 8.487, 21.535], [7.355, 1.544, 17.875], [3.637, 6.713, 15.832], [4.249, 6.74, 21.833], [9.855, 8.464, 17.48], [8.066, 6.736, 23.352], [2.811, 3.238, 23.355], [4.502, 6.691, 19.618], [5.623, 3.24, 23.304], [4.517, 3.298, 19.703], [8.064, 3.238, 23.347], [1.661, 8.486, 22.929], [9.781, 3.188, 19.656], [0.369, 6.738, 23.296], [4.515, 8.51, 17.79], [9.865, 1.499, 17.608], [5.909, 5.01, 19.236], [2.071, 1.438, 17.507], [0.677, 1.453, 19.178], [0.412, 4.982, 21.339], [8.416, 0.021, 15.982], [1.663, 4.985, 22.927], [6.918, 4.988, 22.928], [1.778, 6.81, 19.347], [4.507, -0.319, 19.721], [4.54, 1.434, 17.925], [9.5, -0.262, 21.823], [3.134, 8.49, 21.543], [2.81, -0.262, 23.358], [3.135, 4.989, 21.541], [0.409, 1.486, 21.341], [8.066, -0.264, 23.35], [4.25, -0.262, 21.834], [9.776, -0.271, 19.616], [8.475, 6.671, 17.936], [0.639, 8.474, 19.164], [5.887, 8.492, 19.244], [4.251, 3.24, 21.832], [2.566, 4.935, 14.39], [3.267, 3.165, 18.085], [4.61, 4.904, 17.644], [0.411, 8.483, 21.341], [8.382, 1.487, 21.535], [1.663, 1.487, 22.927], [2.809, 6.738, 23.356], [0.714, 4.998, 19.181], [2.805, 6.841, 13.5], [1.805, -0.299, 19.36], [6.038, 5.071, 14.987], [0.552, 0.764, 11.652], [0.802, 0.173, 15.243], [9.644, 1.566, 15.369], [2.367, 2.424, 13.299], [7.452, 4.202, 13.089], [3.598, -0.17, 15.829], [5.956, 9.502, 14.661], [4.261, 4.836, 15.577], [9.806, 5.031, 17.757], [8.48, 3.139, 15.936], [0.805, 2.804, 15.374], [3.625, 8.699, 13.747], [2.43, 1.529, 15.266], [0.905, 4.057, 13.671], [9.868, 5.071, 14.139], [1.204, 7.467, 14.342], [1.936, 8.501, 17.399], [7.311, 4.954, 17.672], [0.494, 8.714, 15.611], [8.041, 4.849, 14.938], [7.64, 8.696, 15.377]]}, "run_times": ["melt and quench of 2 cells with the learned potential PET-MAD, 64 runs (168 atoms): 2,068 to 5,684 s each on 4 vCPUs (AMD EPYC, Intel Xeon).", "r²SCAN relaxation, 127 runs (168 atoms): 86 to 1,013 s each on 16 vCPUs (AMD EPYC, Intel Xeon).", "HSE06 single point, 4 runs (168 atoms): 453 to 601 s each on 16 vCPUs (AMD EPYC)."]}